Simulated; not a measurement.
{"formula": "Y3Ni2AuIn3", "space_group": "P-62m", "property": "plasma frequency and Fermi velocity", "method": {"name": "r²SCAN", "program": "The DFT code and BoltzTraP2 26.3.1", "known_error": "In our tests on 28 metals, its plasma frequencies missed the measured ones by 13% in the median and were mostly too high, most of all in the magnets Fe and FeSn, at 1.7 and 2.6 times the measured."}, "notes": ["BoltzTraP2 interpolated the bands from 247 irreducible k-points. The sums over the Fermi surface are at 300 K, without spin–orbit coupling. The plasma frequency is Drude's, unscreened. All electrons are taken to have one mean free path λ, which isn't calculated. Correlations that make electrons heavier are left out."], "values": {"plasma_frequency_eV": 3.68, "rms_fermi_velocity_1e5_m_per_s": 4.55, "resistivity_times_mean_free_path_1e-16_ohm_m2": 18.2, "lowest_plasma_frequency_eV": 2.68, "highest_plasma_frequency_eV": 5.12, "resistivity_times_mean_free_path_along_best_axis_1e-16_ohm_m2": 9.99, "resistivity_times_mean_free_path_along_worst_axis_1e-16_ohm_m2": 31.1}, "structure": {"cell": {"a": 7.585, "c": 3.811}, "sites": [["Y", "3f", 0.4066, 0, 0], ["Ni", "2d", "1/3", "2/3", 0.5], ["Au", "1a", 0, 0, 0], ["In", "3g", 0.7243, 0, 0.5]], "relaxed_in": "r²SCAN", "starting_structure": "a calculated one from the Open Quantum Materials Database"}, "ground_state": {"method": "r²SCAN", "program": "dft", "energy_above_hull_meV_per_atom": 38, "magnetic_order": "none"}, "notes_on_the_results": {"notes": ["The plasma frequency is 2.68 eV in the ab plane and 5.12 along c, with a root mean square of 3.68. On their own k-mesh, these sums have 0.53 states per eV and atom at the Fermi level.", "The resistivity times λ is 31.1 × 10⁻¹⁶ Ω m² in the ab plane and 9.99 along c, with a harmonic mean of 18.2."]}, "run_times": {"this_property": ["r²SCAN single point with band energies, 2 runs (9 atoms, 270 k-points): 30 s (bands at 49 k-points) and 42 s (bands at 108 k-points) on 4 vCPUs (AMD EPYC).", "r²SCAN single point with band energies, 3 runs (9 atoms, 270 k-points): from 19 s (bands at 247 k-points) to 30 s (bands at 320 k-points) on 16 vCPUs (AMD EPYC), summing to 75 s.", "BoltzTraP2, band interpolation and Boltzmann transport, 3 runs (9 atoms, 6 bands): from 4 s (49 irreducible k-points) to 5 s (247 irreducible k-points) on 4 vCPUs (AMD EPYC), summing to 13 s.", "Together these used 26 vCPU-minutes."]}}